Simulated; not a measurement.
{"formula": "La6BiP2Se3", "space_group": "C2/m", "property": "optical response and colour of a metal", "method": {"name": "r²SCAN+rVV10", "program": "dft", "known_error": "In our tests on 21 metals, its reflectance near 633 nm missed the measured one by 4 percentage points in the median, but by 19 to 28 in copper, TiN and AuAl₂, and in an earlier test by 38 in VN."}, "notes": ["The spectrum is that of independent particles, without local fields or spin–orbit coupling. The free electrons' damping isn't calculated, but taken as 0.1 eV. The transitions between bands are smeared by 0.1 eV, and their lifetimes, which would smooth peaks and dips, are left out.", "A reflectance is a flat surface's at normal incidence, and the colour is that of its mirror reflection in daylight. They and ε are means over polarisations. The film is free-standing and has that mean ε, and the sunlight is AM1.5G. The sphere is far smaller than the wavelength, and a value for a range is a mean over photon energy.", "r²SCAN+rVV10 misplaces the f levels of La, so the transitions from or to them are unreliable.", "The lowest plasmon is taken as the first energy at which ε₁ rises through zero with an ε₂ under 2, or under 5 if that zero is sharp. The strongest peak of energy loss can lie far higher."], "values": {"unscreened_plasma_energy_of_free_electrons_eV": 3.13, "least_unscreened_plasma_energy_over_polarisations_eV": 2.56, "polarisation_of_plasmon_and_onset": "in the direction in which the crystal conducts best", "lowest_plasmon_eV": 1.41, "interband_onset_eV": null, "width_of_clear_window_above_plasmon_eV": 0.0, "reflectance_percent": {"450 nm": 28, "550 nm": 27, "633 nm": 21, "650 nm": 20}, "permittivity_at_633_nm": {"ε1": 6.3, "ε2": 2.7}, "interband_ε2": {"0.5 eV": 35, "0.75 eV": 7.6, "1 eV": 2.9, "1.25 eV": 1.5, "1.5 eV": 1.1, "2 eV": 2.8, "3 eV": 6.0, "5 eV": 7.7}, "colour_CIELAB": {"L*": 58, "a*": -5, "b*": -3, "C*": 6}, "sunlight_absorbed_by_an_opaque_piece_percent": 62, "daylight_through_a_10_nm_film_percent": 60, "width_of_hyperbolic_range_eV": 0.0, "absorption_of_a_small_sphere_in_water_um2_per_um3": {"400 to 700 nm": 9.8, "700 to 1350 nm": 19}, "mean_interband_ε2_from_800_to_2500_nm": 6.2}, "structure": {"cell": {"a": 18.978, "b": 4.345, "c": 8.762, "beta": 103.13}, "sites": [["La", "4i", 0.1711, 0, 0.5747], ["La", "4i", 0.1724, 0, 0.1022], ["La", "4i", 0.4937, 0, 0.7343], ["Bi", "2a", 0, 0, 0], ["P", "4i", 0.3318, 0, 0.6644], ["Se", "2c", 0, 0, 0.5], ["Se", "4i", 0.3364, 0, 0.1667]], "relaxed_in": "r²SCAN+rVV10", "starting_structure": "a calculated one from the Alexandria database"}, "ground_state": {"method": "r²SCAN+rVV10", "program": "dft", "energy_above_hull_meV_per_atom": 37, "magnetic_order": "none"}, "notes_on_the_results": {"notes": ["The free electrons' plasma energy is 3.13 eV (3.4 along b, 3.3 at 3° from a and 2.6 nearly perpendicular to the ab plane). The plasmon is given for light polarised in the direction in which the crystal conducts best. With the transitions between bands, the lowest plasmon lies at 1.41 eV, where that polarisation's ε₁ rises through zero and ε₂, with the free electrons' part, is 1.4.", "Up to 8 eV, the mean ε₂ of the transitions between bands has a local peak of 9.0 at 4.5 eV. For light polarised in the direction in which the crystal conducts best, the ε₂ of the transitions between bands is already over 1 at 0.3 eV, the lowest energy that is looked at, so no onset is given. It is over 1 at the plasmon, so no clear window, in which it would stay under 1, opens there.", "At 633 nm, depending on the polarisation, the reflectance runs from 20 to 22%, a contrast of 2 points.", "Between 0.5 and 5 eV, a small sphere of it in water absorbs with its most prominent peak at 1.23 eV, where its cross-section for each volume is 66 μm² per μm³ and ε is −3.5 + 1.7i for the polarisation that absorbs most. The sphere's plasmon needs ε₁ near −3.5 and a small ε₂.", "From 6.40 eV to 6.83 eV, ε₁ is negative for one polarisation and positive for another. But to count as hyperbolic it has to be larger in size than ε₂ in both, and no such range is 0.05 eV wide. Within that stretch it comes nearest at 6.70 eV, where ε is −1.1 + 8.5i at 48° from c and 1.1 + 8.0i at 35° from a."]}, "run_times": {"this_property": ["r²SCAN+rVV10 single point with independent-particle optics (12 atoms, 200 k-points, 100-point k-mesh for the optics, 238 bands, k·p interpolation between the k-points): 2.2 min on 16 vCPUs (AMD EPYC)."]}}